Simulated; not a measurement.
{"series": "Knocking atoms off Ge(111), with one H on each top Ge atom, along the normal", "what_changes": "the kicked atoms", "about": "These values are gathered from the members' own records, and the series may have further members that aren't given here. A pair of members is compared in the methods that have both. The methods disagree on it if two put it in opposite orders, each by more than any stated margin, and it's otherwise too close to tell if one is within that margin. Signs are counted likewise. A percentage is null where the mean size is within the margin. Agreement between methods doesn't show that they're right.", "quantities": [{"quantity": "the least kick that takes it off, in eV", "methods_and_checks": ["Molecular dynamics in r²SCAN in VASP, on few k-points, with each threshold found to within 3%. Where surfaces are compared, each has one site, chosen for its few bonds to the host, and beside a foreign atom if any is. It needn't be the easiest site. A group's atoms all get the same velocity, and the threshold for a recoil of just one of them could be quite different. A sample was searched again in other functionals. Three thresholds in r²SCAN were checked against electron-beam damage. A threshold's largest part is the energy to free an atom, which was checked by 24 elements' cohesive energies, without zero-point or spin–orbit terms. In r²SCAN those are a mean of 0.36 eV (6%) off, and the differences between elements 0.51 eV (25%), of which 94% have the right sign. The three thresholds meet the marks that were set beforehand, but those differences miss theirs, of 20%, so a comparison between elemental solids is rough."], "members": [{"member": "Ge from atom 36, with 4 bonds to Ge", "r²SCAN": 10.8}, {"member": "GeH from atom 45, with 3 bonds to Ge", "r²SCAN": 7.03}, {"member": "H from atom 63, with 1 bond to Ge", "r²SCAN": 3.17}]}, {"quantity": "the frozen removal energy, in eV", "methods_and_checks": ["In VASP, on few k-points. The energy to take the kicked atoms far away with every atom frozen, theirs and the slab's, as single points on the r²SCAN structure. The slab and the free atoms are each neutral, and each the lowest that a few starting spins led to. The other methods start from r²SCAN's electronic states, and only rVV10 has long-range dispersion. Nothing relaxes, so it's more than a desorption energy. It can't be measured."], "members": [{"member": "Ge from atom 36, with 4 bonds to Ge", "r²SCAN": 7.73, "r²SCAN+rVV10": 7.9, "PBEsol": 7.66, "RPBE": 6.48, "HSE06": 7.92}, {"member": "GeH from atom 45, with 3 bonds to Ge", "r²SCAN": 5.63, "r²SCAN+rVV10": 5.8, "PBEsol": 5.56, "RPBE": 4.57, "HSE06": 5.77}, {"member": "H from atom 63, with 1 bond to Ge", "r²SCAN": 3.16, "r²SCAN+rVV10": 3.17, "PBEsol": 3.15, "RPBE": 2.96, "HSE06": 3.15}], "agreement": {"margin": 0.1, "all methods": {"on_each_member's_sign": {"agree": 3, "disagree": 0}, "on_each_pair's_order": {"agree": 3, "disagree": 0}}, "r²SCAN+rVV10 against r²SCAN": {"on_each_member's_sign": {"agree": 3, "disagree": 0}, "on_each_pair's_order": {"agree": 3, "disagree": 0}, "mean_difference": 0.117, "mean_absolute_difference_as_percent_of_the_mean_size": 2.1, "mean_absolute_difference_in_changes_between_members_as_percent_of_their_mean_size": 3.5}, "PBEsol against r²SCAN": {"on_each_member's_sign": {"agree": 3, "disagree": 0}, "on_each_pair's_order": {"agree": 3, "disagree": 0}, "mean_difference": -0.05, "mean_absolute_difference_as_percent_of_the_mean_size": 0.9, "mean_absolute_difference_in_changes_between_members_as_percent_of_their_mean_size": 1.3}, "RPBE against r²SCAN": {"on_each_member's_sign": {"agree": 3, "disagree": 0}, "on_each_pair's_order": {"agree": 3, "disagree": 0}, "mean_difference": -0.837, "mean_absolute_difference_as_percent_of_the_mean_size": 15.2, "mean_absolute_difference_in_changes_between_members_as_percent_of_their_mean_size": 23.0}, "HSE06 against r²SCAN": {"on_each_member's_sign": {"agree": 3, "disagree": 0}, "on_each_pair's_order": {"agree": 3, "disagree": 0}, "mean_difference": 0.107, "mean_absolute_difference_as_percent_of_the_mean_size": 2.1, "mean_absolute_difference_in_changes_between_members_as_percent_of_their_mean_size": 4.4}}}]}